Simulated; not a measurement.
{"formula": "BiU3N4", "space_group": "P4/mmm", "property": "Bader charges", "method": {"name": "r²SCAN, with Bader's analysis of the density", "program": "our DFT code", "known_error": "In our tests on over 100 crystals, our DFT code's and VASP's mean charges of an element differed by 0.01 e in the median, and by about 0.3 e at most, in perchlorates, where our DFT code's match a calculation with all the electrons."}, "notes": ["Sites are numbered by element in the order of the structure's list, and are given only where an element's atoms differ by 0.05 e or more.", "A Bader charge is not an oxidation state: in a salt it's usually smaller, and in an alloy it also counts how the atoms share the space.", "Our own script averages the atoms' charges, and gives any maximum of the density on a bond between two like atoms of a non-metal or metalloid to those atoms.", "Electrons between the atoms, as in an electride, count as an atom's unless the density has a maximum there.", "The values leave out spin–orbit coupling.", "The remaining notes are on the crystal's structure and ground state.", "A partly filled 5f shell has several states in r²SCAN, and a calculation can end in one that is up to 0.1 eV per atom above the lowest, with another gap and another ranking of the magnetic orders. In our tests, r²SCAN's volumes for metals with moments on uranium ran from 4% too small to 7% too large. In our tests against measurement, r²SCAN bound U₂N₃ too strongly, by 0.12 to 0.15 eV per atom, though it had UN's formation energy right.", "DFT can miss strong correlation in the 5f bands of uranium, so the real states at the Fermi level may be quite different.", "r²SCAN can give a metal moments that are too large, or that the real one lacks, and can choose the wrong order."], "caution": "The crystal's structure or ground state is in some doubt; see the notes after the results.", "structure": {"cell": {"a": 3.847, "c": 9.198}, "sites": [["Bi", "1a", 0, 0, 0], ["U", "1b", 0, 0, 0.5], ["U", "2h", 0.5, 0.5, 0.2363], ["N", "4i", 0, 0.5, 0.3506]], "relaxed_in": "r²SCAN", "starting_structure": "a calculated one from the Alexandria database"}, "values": {"mean_charges_e": {"Bi": -0.92, "U": 2.24, "N": -1.45}, "charges_of_unlike_sites_e": {"U1": 2.49, "U2": 2.11}, "mean_basin_volumes_Å3": {"Bi": 35.6, "U": 17.7, "N": 11.8}}, "ground_state": {"method": "r²SCAN", "program": "our DFT code", "energy_above_hull_meV_per_atom": 0, "magnetic_order": "ferrimagnetic", "kind_of_order_is_decided_in_this_method": false}, "notes_on_the_results": {"notes": ["The remaining notes are on the crystal's structure and ground state.", "The ground state's moments on uranium are the spins alone, without the orbital moments that spin–orbit coupling brings. The real moments on uranium, and their order, may be quite different, and in many such metals they vanish.", "The magnetic order is undecided, since the lowest states are too close to rank with confidence.", "Spin–orbit coupling takes the ground state's density of states at the Fermi level from 0.33 to 0.46 per eV per atom."]}, "run_times": {"this_property": ["Our DFT code, r²SCAN single point with Bader charges (8 atoms, 1,024 k-points, spin-polarised): 32 s on 16 vCPUs (AMD EPYC)."]}}